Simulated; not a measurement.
{"formula": "V2PdC", "space_group": "P6_3/mmc", "property": "electric field gradients and quadrupole couplings", "method": {"name": "r²SCAN", "program": "our DFT code", "known_error": "In our tests on 74 crystals, 83 quadrupole couplings of various elements lay typically 10% from the measured ones, and within 25% four times in five, though small ones can be far off."}, "notes": ["The gradients are for atoms at rest. Vzz is the tensor's principal value of largest size. A coupling is the size of eQVzz/h, for the isotope's tabulated quadrupole moment Q (Stone, IAEA, INDC(NDS)-0833, 2021).", "The gradient at Pd is what is left of large parts that cancel. In our repeats of gradients over 0.3 × 10²¹ V/m² that passed our other checks, our DFT code's and VASP's sizes differed by over a quarter at 3 of 36 sites of Pd and 12 of 55 of Pt."], "caution": "Some of these results are doubtful; see the notes after them.", "values": {"sites": {"V": {"Vzz_1e21_V_per_m2": 1.19, "asymmetry": 0.0, "Vzz_axis": "along c", "isotope": "51V", "quadrupole_coupling_size_MHz": 1.49, "highest_NQR_line_MHz": 0.32}, "Pd": {"Vzz_1e21_V_per_m2": 2.98, "asymmetry": 0.0, "isotope": "105Pd", "quadrupole_coupling_size_MHz": 47.5, "highest_NQR_line_MHz": 14.3}, "C": {"Vzz_1e21_V_per_m2": 0.06, "asymmetry": 0.0}}}, "structure": {"cell": {"a": 2.884, "c": 13.016}, "sites": [["V", "4f", "1/3", "2/3", 0.585], ["Pd", "2c", "1/3", "2/3", 0.25], ["C", "2a", 0, 0, 0]], "relaxed_in": "r²SCAN", "starting_structure": "a calculated one, made by putting other elements into a structure from the Materials Project or the Crystallography Open Database and relaxing it with the learned potential PET-OMat"}, "ground_state": {"method": "r²SCAN", "program": "our DFT code", "energy_above_hull_meV_per_atom": 23, "magnetic_order": "none"}, "notes_on_the_results": {"notes": ["By Löwdin's projections, V's d orbitals hold 3.84 electrons, and dxy + dx²−y² − (dxz + dyz)/2 − dz² is +0.09, with z along the axis of Vzz. These counts move charge from anions to cations, so they compare only between sites with like neighbours, and to about 0.03 electron. A positive imbalance makes Vzz more positive, but uneven p orbitals, which aren't counted, often outweigh it.", "At Pd and C, a coarser mesh of k-points may change the gradient by up to a quarter, or by 0.04 × 10²¹ V/m² where it is small."]}, "run_times": {"this_property": ["Our DFT code, r²SCAN single point with electric field gradients (8 atoms, 5,488 k-points): 10 s on 16 vCPUs (AMD EPYC).", "Our DFT code, r²SCAN single point with electric field gradients (8 atoms, 2,420 k-points): 15 s on 4 vCPUs (AMD EPYC).", "Our DFT code, r²SCAN single point (8 atoms, 1,156 k-points): 13 s on 4 vCPUs (AMD EPYC).", "Together these used 4.5 vCPU-minutes."]}}